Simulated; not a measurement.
{"formula": "SrI2", "space_group": "Pnma", "property": "dielectric response", "method": {"name": "r²SCAN perturbation theory for the field, and r²SCAN+rVV10 finite displacements for the vibrations, at 0 K", "program": "dft", "known_error": "In our tests against measurements, in r²SCAN, electronic permittivities of main-group and closed-shell compounds were typically 4% too high (65 crystals), and static ones under 20 were 4% off (85, mostly measured at room temperature)."}, "notes": ["The indices and the reflectance, at normal incidence, hold well below the gap and above the vibrations, and the polarisability is by Clausius and Mossotti's relation. A single permittivity is a mean over directions, and the single index and the reflectance follow from the mean electronic permittivity. The principal indices are listed lowest first, and the birefringence is their spread.", "Tensors have x along a and y in the plane of a and b, and a Born tensor is that of the atom at its site's listed position, with a row for each direction of the field. An element's sites are numbered in the structure's order.", "The listed frequencies are harmonic, at Γ and transverse, with each degenerate set given once. Stability away from Γ wasn't calculated.", "The values leave out spin–orbit coupling.", "The remaining notes are on the crystal's structure and ground state.", "The gap of a halide in r²SCAN+rVV10 is typically 25 to 35% too narrow, by our tests.", "With spin–orbit coupling a gap in r²SCAN+rVV10 is usually too narrow, so it needn't be nearer the real one than the gap without."], "structure": {"cell": {"a": 12.339, "b": 4.886, "c": 8.42}, "sites": [["Sr", "4c", 0.1712, 0.25, 0.13], ["I", "4c", 0.3808, 0.25, 0.8816], ["I", "4c", 0.3931, 0.25, 0.3726]], "relaxed_in": "r²SCAN+rVV10", "starting_structure": "a measured one from the Crystallography Open Database"}, "values": {"static_permittivity": 6.48, "electronic_permittivity": 3.59, "ionic_permittivity": 2.89, "refractive_index": 1.89, "principal_refractive_indices": [1.878, 1.896, 1.91], "birefringence": 0.032, "reflectance_below_the_gap": 0.096, "electronic_polarisability_Å3_per_formula_unit": 14.0, "static_permittivity_tensor": [[6.71, 0, 0], [0, 6.27, 0], [0, 0, 6.46]], "electronic_permittivity_tensor": [[3.6, 0, 0], [0, 3.53, 0], [0, 0, 3.65]], "born_charges_e": [{"site": "Sr", "mean": 2.39, "tensor": [[2.36, 0, 0.19], [0, 2.36, 0], [0.02, 0, 2.45]]}, {"site": "I1", "mean": -1.17, "tensor": [[-0.94, 0, 0.25], [0, -1.26, 0], [0.24, 0, -1.32]]}, {"site": "I2", "mean": -1.22, "tensor": [[-1.42, 0, -0.13], [0, -1.11, 0], [-0.14, 0, -1.13]]}], "infrared_active_frequencies_cm-1": [40, 57, 72, 72, 76, 86, 95, 107, 108, 111, 120, 138], "permittivity_that_each_adds": [0.06, 0.07, 0.0, 0.02, 0.01, 0.0, 0.08, 0.84, 0.25, 0.89, 0.61, 0.04], "other_optical_frequencies_cm-1": [32, 35, 39, 47, 47, 56, 61, 63, 63, 68, 73, 85, 86, 95, 110, 110, 112, 112, 119, 131, 134], "highest_polar_longitudinal_frequency_cm-1": 153}, "measured": ["Measured on SrI2 (Pbca): refractive index 2.05 (at 435 nm, Eu-doped scintillator, at emission maximum)."], "ground_state": {"method": "r²SCAN+rVV10", "program": "dft", "energy_above_hull_meV_per_atom": 0, "magnetic_order": "none"}, "notes_on_the_results": {"notes": ["Of the 2.89 that the ions add to the mean permittivity, 0.89 comes from the vibration at 111 cm⁻¹ (kinetic energy 73% Sr and 27% I), 0.84 from that at 107 cm⁻¹ (65% Sr and 35% I) and 0.61 from that at 120 cm⁻¹ (72% Sr and 28% I). The polar vibrations' mean frequency, weighted by what each adds and taken over inverse squares, is 106 cm⁻¹. That leaves out those under 57 cm⁻¹, which together add only 0.06.", "The lowest optical vibration's kinetic energy is 71% I and 29% Sr, and the highest one's 87% Sr and 13% I.", "The structure's symmetry forbids piezoelectricity."]}, "run_times": {"this_property": ["r²SCAN+rVV10 finite-difference Γ-point phonons with their ground state (12 atoms, 24 k-points): 39 s on 16 vCPUs (AMD EPYC).", "r²SCAN DFPT permittivity and Born charges with their ground state (12 atoms, 24 k-points, further k-points of its own for the field's response): 31 s on 16 vCPUs (AMD EPYC).", "Together these used 19 vCPU-minutes."]}}